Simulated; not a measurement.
{"material": "amorphous B₀.₆Mg₀.₄O₁.₃ on 4H-SiC", "family": "amorphous insulators on GaN and silicon carbide", "design": {"channel": "4H-SiC", "host": "B", "guest": "Mg", "share": 0.4, "nitrogen": 0}, "what": "one periodic stack of amorphous B₀.₆Mg₀.₄O₁.₃ and 4H-SiC(0001), with two interfaces", "formula": "Mg21B32C120H24O81Si120", "method": "Quenched from the melt with the learned potential PET-MAD, and partly relaxed in r²SCAN with the channel's inner planes held. The barriers use this stack's line-up, HSE06 edges for the channel, and dielectric-dependent PBE0 edges for the vibrating glass. The channel is two mirrored halves, whose backs are capped with hydrogen and face each other across a gap.", "check_against_measurements": {"summary": "Barriers for holes were compared with 18 photoemission values from three groups, mostly of simple oxides on GaN. A change of insulator within one group's values was 0.63 eV off, against 1.03 eV for predicting no change, but among the metal oxides alone it was hardly better than predicting no change. Barriers for electrons failed the same check (1.6 eV off, no better than no change), and oxynitrides, the interface's own dipole and the other properties are unchecked.", "properties": {"barrier for holes": {"bar": "missed, with an error in a change of 0.63 eV, where 0.5 was allowed and predicting no change gives 1.03", "least_change_taken_as_resolved": "0.65 eV"}}, "failed": {"barrier for electrons": "an error in a change of 1.63 eV, against a bar of 0.50 and 1.60 for predicting no change"}}, "known_limit": "Against 12 measured cases on GaN and SiC, ten of this method's conduction edges were within about 0.8 eV, as often high as low. MgO's was about 3 eV too low, and that of an oxide of Al and Ti 1.5 eV too high. So a change in the barrier for electrons between insulators was no better than predicting none.", "caveats": ["By our own rule, a cell is partly crystallised if its cations' strongest Bragg peak is over half a perfect crystal's. Glassy ones have 0.15 to 0.4 of it, and some lie between.", "The hybrid's gaps of these glasses can miss those of real films by about 2 eV either way. Silica's is 9.9 eV against a measured 8.9 (Afanas'ev and Stesmans, 2000), and MgO's barriers on GaN are 2.3 eV for holes and 0.1 for electrons, against a measured 1.2 and 2.8 (Supardan and colleagues, 2019)."], "quench_ps": 13.8, "partly_crystallised": false, "strongest_bragg_peak_of_the_cations": 0.167, "barriers_ev": {"electrons": 1.9, "holes": 3.334}, "r2scan_gap_at_one_k_point_ev": 2.717, "largest_force_left_ev_angstrom": 0.197, "structure_from_learned_potential": {"lattice_angstrom": [[9.228, 5.328, 0.0], [-9.228, 5.328, 0.0], [0.0, 0.0, 47.013]], "sites_fractional": [["Si", 0.0023, 0.5026, 0.5853], ["Si", 0.1671, 0.8305, 0.5838], ["Si", 0.0043, 0.0033, 0.5829], ["Si", 0.1723, 0.3363, 0.5849], ["Si", 0.335, 0.6718, 0.5807], ["Si", 0.3279, 0.1632, 0.5827], ["Si", 0.5034, 0.5094, 0.5831], ["Si", 0.6685, 0.8308, 0.5822], ["Si", 0.5057, 0.0052, 0.5826], ["Si", 0.6694, 0.3413, 0.5826], ["Si", 0.8331, 0.6623, 0.5819], ["Si", 0.8285, 0.1651, 0.5837], ["C", 0.1666, 0.6667, 0.569], ["C", 0.3351, 0.9991, 0.5701], ["C", 0.1673, 0.1698, 0.569], ["C", 0.3344, 0.5027, 0.5697], ["C", 0.5048, 0.8381, 0.569], ["C", 0.4971, 0.3354, 0.5712], ["C", 0.6698, 0.6671, 0.5683], ["C", 0.8348, 0.0008, 0.5706], ["C", 0.6676, 0.1722, 0.5693], ["C", 0.8365, 0.5002, 0.5686], ["C", 0.0005, 0.8331, 0.5703], ["C", 0.0011, 0.3324, 0.5723], ["Si", 0.1659, 0.6665, 0.5293], ["Si", 0.3336, 0.9995, 0.5296], ["Si", 0.1667, 0.1676, 0.5293], ["Si", 0.333, 0.4998, 0.5294], ["Si", 0.5009, 0.8345, 0.5291], ["Si", 0.4992, 0.3338, 0.5299], ["Si", 0.6672, 0.6665, 0.5288], ["Si", 0.8338, 0.0003, 0.5298], ["Si", 0.6669, 0.168, 0.5293], ["Si", 0.8343, 0.4999, 0.5292], ["Si", 1.0, 0.833, 0.5297], ["Si", 0.0003, 0.3332, 0.5306], ["C", 0.1667, 0.5, 0.5161], ["C", 0.3333, 0.8333, 0.5161], ["C", 0.1667, 1.0, 0.5161], ["C", 0.3333, 0.3333, 0.5161], ["C", 0.5, 0.6667, 0.5161], ["C", 0.5, 0.1667, 0.5161], ["C", 0.6667, 0.5, 0.5161], ["C", 0.8333, 0.8333, 0.5161], ["C", 0.6667, 1.0, 0.5161], ["C", 0.8333, 0.3333, 0.5161], ["C", 0.0, 0.6667, 0.5161], ["C", 0.0, 0.1667, 0.5161], ["Si", 0.1667, 0.5, 0.4758], ["Si", 0.3333, 0.8333, 0.4758], ["Si", 0.1667, 1.0, 0.4758], ["Si", 0.3333, 0.3333, 0.4758], ["Si", 0.5, 0.6667, 0.4758], ["Si", 0.5, 0.1667, 0.4758], ["Si", 0.6667, 0.5, 0.4758], ["Si", 0.8333, 0.8333, 0.4758], ["Si", 0.6667, 1.0, 0.4758], ["Si", 0.8333, 0.3333, 0.4758], ["Si", 0.0, 0.6667, 0.4758], ["Si", 0.0, 0.1667, 0.4758], ["C", 0.1667, 0.6667, 0.4624], ["C", 0.3333, 0.0, 0.4624], ["C", 0.1667, 0.1667, 0.4624], ["C", 0.3333, 0.5, 0.4624], ["C", 0.5, 0.8333, 0.4624], ["C", 0.5, 0.3333, 0.4624], ["C", 0.6667, 0.6667, 0.4624], ["C", 0.8333, 0.0, 0.4624], ["C", 0.6667, 0.1667, 0.4624], ["C", 0.8333, 0.5, 0.4624], ["C", 0.0, 0.8333, 0.4624], ["C", 0.0, 0.3333, 0.4624], ["Si", 0.1667, 0.6667, 0.4222], ["Si", 0.3333, 0.0, 0.4222], ["Si", 0.1667, 0.1667, 0.4222], ["Si", 0.3333, 0.5, 0.4222], ["Si", 0.5, 0.8333, 0.4222], ["Si", 0.5, 0.3333, 0.4222], ["Si", 0.6667, 0.6667, 0.4222], ["Si", 0.8333, 0.0, 0.4222], ["Si", 0.6667, 0.1667, 0.4222], ["Si", 0.8333, 0.5, 0.4222], ["Si", 0.0, 0.8333, 0.4222], ["Si", 0.0, 0.3333, 0.4222], ["C", 1.0, 0.5, 0.409], ["C", 0.1667, 0.8333, 0.409], ["C", 0.0, 0.0, 0.409], ["C", 0.1667, 0.3333, 0.409], ["C", 0.3333, 0.6667, 0.409], ["C", 0.3333, 0.1667, 0.409], ["C", 0.5, 0.5, 0.409], ["C", 0.6667, 0.8333, 0.409], ["C", 0.5, 1.0, 0.409], ["C", 0.6667, 0.3333, 0.409], ["C", 0.8333, 0.6667, 0.409], ["C", 0.8333, 0.1667, 0.409], ["Si", 1.0, 0.5, 0.3687], ["Si", 0.1667, 0.8333, 0.3687], ["Si", 0.0, 0.0, 0.3687], ["Si", 0.1667, 0.3333, 0.3687], ["Si", 0.3333, 0.6667, 0.3687], ["Si", 0.3333, 0.1667, 0.3687], ["Si", 0.5, 0.5, 0.3687], ["Si", 0.6667, 0.8333, 0.3687], ["Si", 0.5, 1.0, 0.3687], ["Si", 0.6667, 0.3333, 0.3687], ["Si", 0.8333, 0.6667, 0.3687], ["Si", 0.8333, 0.1667, 0.3687], ["C", 0.1667, 0.6667, 0.3553], ["C", 0.3333, 0.0, 0.3553], ["C", 0.1667, 0.1667, 0.3553], ["C", 0.3333, 0.5, 0.3553], ["C", 0.5, 0.8333, 0.3553], ["C", 0.5, 0.3333, 0.3553], ["C", 0.6667, 0.6667, 0.3553], ["C", 0.8333, 0.0, 0.3553], ["C", 0.6667, 0.1667, 0.3553], ["C", 0.8333, 0.5, 0.3553], ["C", 0.0, 0.8333, 0.3553], ["C", 0.0, 0.3333, 0.3553], ["H", 0.1667, 0.6667, 0.3325], ["H", 0.3333, 0.0, 0.3325], ["H", 0.1667, 0.1667, 0.3325], ["H", 0.3333, 0.5, 0.3325], ["H", 0.5, 0.8333, 0.3325], ["H", 0.5, 0.3333, 0.3325], ["H", 0.6667, 0.6667, 0.3325], ["H", 0.8333, 0.0, 0.3325], ["H", 0.6667, 0.1667, 0.3325], ["H", 0.8333, 0.5, 0.3325], ["H", 0.0, 0.8333, 0.3325], ["H", 0.0, 0.3333, 0.3325], ["Si", 0.9981, 0.5003, 0.9989], ["Si", 0.1676, 0.8331, 0.002], ["Si", 0.9975, 0.999, 0.0037], ["Si", 0.1612, 0.333, 0.9989], ["Si", 0.3278, 0.669, 0.0014], ["Si", 0.3334, 0.1685, 0.9996], ["Si", 0.4957, 0.499, 0.999], ["Si", 0.6691, 0.8326, 0.0011], ["Si", 0.4999, 0.0024, 0.0002], ["Si", 0.6665, 0.338, 0.9992], ["Si", 0.8337, 0.6741, 0.0008], ["Si", 0.8278, 0.1615, 0.9984], ["C", 0.162, 0.6647, 0.0148], ["C", 0.3333, 0.0015, 0.0137], ["C", 0.1659, 0.1684, 0.0131], ["C", 0.3294, 0.5006, 0.0124], ["C", 0.501, 0.8341, 0.0127], ["C", 0.4992, 0.3353, 0.0133], ["C", 0.664, 0.665, 0.0135], ["C", 0.8304, 0.9996, 0.0149], ["C", 0.6664, 0.1698, 0.0128], ["C", 0.8335, 0.5051, 0.0122], ["C", 0.0011, 0.8337, 0.0146], ["C", 0.9949, 0.3318, 0.0122], ["Si", 0.1654, 0.6656, 0.0542], ["Si", 0.3338, 0.0008, 0.0537], ["Si", 0.167, 0.1676, 0.0536], ["Si", 0.3324, 0.4997, 0.0532], ["Si", 0.5006, 0.8337, 0.0535], ["Si", 0.5, 0.3337, 0.0533], ["Si", 0.6659, 0.6658, 0.0538], ["Si", 0.8324, 0.0004, 0.0543], ["Si", 0.6669, 0.1675, 0.0531], ["Si", 0.8334, 0.5009, 0.0532], ["Si", 0.0002, 0.8328, 0.0544], ["Si", 0.9989, 0.3329, 0.0529], ["C", 0.1667, 0.5, 0.0668], ["C", 0.3333, 0.8333, 0.0668], ["C", 0.1667, 1.0, 0.0668], ["C", 0.3333, 0.3333, 0.0668], ["C", 0.5, 0.6667, 0.0668], ["C", 0.5, 0.1667, 0.0668], ["C", 0.6667, 0.5, 0.0668], ["C", 0.8333, 0.8333, 0.0668], ["C", 0.6667, 1.0, 0.0668], ["C", 0.8333, 0.3333, 0.0668], ["C", 0.0, 0.6667, 0.0668], ["C", 0.0, 0.1667, 0.0668], ["Si", 0.1667, 0.5, 0.1071], ["Si", 0.3333, 0.8333, 0.1071], ["Si", 0.1667, 1.0, 0.1071], ["Si", 0.3333, 0.3333, 0.1071], ["Si", 0.5, 0.6667, 0.1071], ["Si", 0.5, 0.1667, 0.1071], ["Si", 0.6667, 0.5, 0.1071], ["Si", 0.8333, 0.8333, 0.1071], ["Si", 0.6667, 1.0, 0.1071], ["Si", 0.8333, 0.3333, 0.1071], ["Si", 0.0, 0.6667, 0.1071], ["Si", 0.0, 0.1667, 0.1071], ["C", 0.1667, 0.6667, 0.1205], ["C", 0.3333, 0.0, 0.1205], ["C", 0.1667, 0.1667, 0.1205], ["C", 0.3333, 0.5, 0.1205], ["C", 0.5, 0.8333, 0.1205], ["C", 0.5, 0.3333, 0.1205], ["C", 0.6667, 0.6667, 0.1205], ["C", 0.8333, 0.0, 0.1205], ["C", 0.6667, 0.1667, 0.1205], ["C", 0.8333, 0.5, 0.1205], ["C", 0.0, 0.8333, 0.1205], ["C", 0.0, 0.3333, 0.1205], ["Si", 0.1667, 0.6667, 0.1607], ["Si", 0.3333, 0.0, 0.1607], ["Si", 0.1667, 0.1667, 0.1607], ["Si", 0.3333, 0.5, 0.1607], ["Si", 0.5, 0.8333, 0.1607], ["Si", 0.5, 0.3333, 0.1607], ["Si", 0.6667, 0.6667, 0.1607], ["Si", 0.8333, 0.0, 0.1607], ["Si", 0.6667, 0.1667, 0.1607], ["Si", 0.8333, 0.5, 0.1607], ["Si", 0.0, 0.8333, 0.1607], ["Si", 0.0, 0.3333, 0.1607], ["C", 1.0, 0.5, 0.1739], ["C", 0.1667, 0.8333, 0.1739], ["C", 0.0, 0.0, 0.1739], ["C", 0.1667, 0.3333, 0.1739], ["C", 0.3333, 0.6667, 0.1739], ["C", 0.3333, 0.1667, 0.1739], ["C", 0.5, 0.5, 0.1739], ["C", 0.6667, 0.8333, 0.1739], ["C", 0.5, 1.0, 0.1739], ["C", 0.6667, 0.3333, 0.1739], ["C", 0.8333, 0.6667, 0.1739], ["C", 0.8333, 0.1667, 0.1739], ["Si", 1.0, 0.5, 0.2142], ["Si", 0.1667, 0.8333, 0.2142], ["Si", 0.0, 0.0, 0.2142], ["Si", 0.1667, 0.3333, 0.2142], ["Si", 0.3333, 0.6667, 0.2142], ["Si", 0.3333, 0.1667, 0.2142], ["Si", 0.5, 0.5, 0.2142], ["Si", 0.6667, 0.8333, 0.2142], ["Si", 0.5, 1.0, 0.2142], ["Si", 0.6667, 0.3333, 0.2142], ["Si", 0.8333, 0.6667, 0.2142], ["Si", 0.8333, 0.1667, 0.2142], ["C", 0.1667, 0.6667, 0.2276], ["C", 0.3333, 0.0, 0.2276], ["C", 0.1667, 0.1667, 0.2276], ["C", 0.3333, 0.5, 0.2276], ["C", 0.5, 0.8333, 0.2276], ["C", 0.5, 0.3333, 0.2276], ["C", 0.6667, 0.6667, 0.2276], ["C", 0.8333, 0.0, 0.2276], ["C", 0.6667, 0.1667, 0.2276], ["C", 0.8333, 0.5, 0.2276], ["C", 0.0, 0.8333, 0.2276], ["C", 0.0, 0.3333, 0.2276], ["H", 0.1667, 0.6667, 0.2504], ["H", 0.3333, 0.0, 0.2504], ["H", 0.1667, 0.1667, 0.2504], ["H", 0.3333, 0.5, 0.2504], ["H", 0.5, 0.8333, 0.2504], ["H", 0.5, 0.3333, 0.2504], ["H", 0.6667, 0.6667, 0.2504], ["H", 0.8333, 0.0, 0.2504], ["H", 0.6667, 0.1667, 0.2504], ["H", 0.8333, 0.5, 0.2504], ["H", 0.0, 0.8333, 0.2504], ["H", 0.0, 0.3333, 0.2504], ["O", 0.4458, 0.111, 0.6708], ["B", 0.8361, 0.3956, 0.8052], ["B", 0.0145, 0.9922, 0.7056], ["O", 0.134, 0.1065, 0.7121], ["O", 0.7655, 0.3406, 0.8701], ["O", 0.3489, 0.6686, 0.7049], ["O", 0.6718, 0.1262, 0.6606], ["O", 0.8667, 0.8986, 0.9278], ["O", 0.7061, 0.681, 0.9045], ["O", 0.2475, 0.1846, 0.8552], ["O", 0.0486, 0.6179, 0.726], ["O", 0.3439, 0.1781, 0.9651], ["O", 0.0964, 0.633, 0.82], ["Mg", 0.3234, 0.9595, 0.6448], ["Mg", 0.7873, 0.1721, 0.8812], ["O", 0.6991, 0.0047, 0.8562], ["Mg", 0.5016, 0.9417, 0.8445], ["O", 0.9594, 0.249, 0.9102], ["O", 0.3089, 0.688, 0.9669], ["B", 0.605, 0.5073, 0.7332], ["Mg", 0.5116, 0.1741, 0.946], ["O", 0.0282, 0.0155, 0.6175], ["O", 0.9417, 0.381, 0.819], ["B", 0.7057, 0.4143, 0.8499], ["O", 0.8248, 0.5642, 0.8634], ["B", 0.4077, 0.4991, 0.76], ["Mg", 0.4407, 0.561, 0.6855], ["O", 0.5197, 0.5468, 0.6175], ["O", 0.1523, 0.3229, 0.964], ["O", 0.3348, 0.7745, 0.66], ["O", 0.7891, 0.1416, 0.6179], ["B", 0.5139, 0.1217, 0.8938], ["O", 0.6469, 0.2352, 0.7022], ["B", 0.1464, 0.3287, 0.7575], ["O", 0.378, 0.5513, 0.865], ["O", 0.2424, 0.8858, 0.8302], ["B", 0.583, 0.1558, 0.6773], ["B", 0.2646, 0.4002, 0.6451], ["O", 0.0067, 0.5177, 0.619], ["O", 0.8198, 0.6348, 0.6171], ["B", 0.7321, 0.4943, 0.6325], ["O", 0.197, 0.3393, 0.6196], ["O", 0.0625, 0.1453, 0.8218], ["O", 0.6144, 0.0984, 0.9095], ["B", 0.2184, 0.7549, 0.8296], ["O", 0.509, 0.1803, 0.7683], ["Mg", 0.2499, 0.6302, 0.7432], ["O", 0.1657, 0.8271, 0.6183], ["B", 0.229, 0.8724, 0.7586], ["O", 0.4847, 0.4971, 0.9644], ["Mg", 0.9908, 0.1394, 0.9442], ["O", 0.1826, 0.4753, 0.8342], ["B", 0.0777, 0.7041, 0.7028], ["O", 0.2628, 0.568, 0.9076], ["O", 0.9938, 0.5057, 0.964], ["Mg", 0.0471, 0.4484, 0.9277], ["O", 0.1785, 0.8244, 0.967], ["B", 0.1397, 0.1716, 0.7968], ["O", 0.6618, 0.8104, 0.6167], ["B", 0.6627, 0.0974, 0.6325], ["O", 0.6766, 0.4236, 0.7324], ["O", 0.2693, 0.7772, 0.925], ["B", 0.8449, 0.4781, 0.8828], ["O", 0.3172, 0.3515, 0.6656], ["Mg", 0.774, 0.6825, 0.6832], ["B", 0.1577, 0.0554, 0.6314], ["O", 0.4943, 0.7734, 0.9203], ["O", 0.7223, 0.3968, 0.8197], ["O", 0.9095, 0.5057, 0.9086], ["B", 0.3511, 0.7144, 0.9176], ["Mg", 0.6326, 0.9774, 0.9401], ["O", 0.092, 0.4098, 0.7483], ["B", 0.2534, 0.7686, 0.954], ["O", 0.8294, 0.9148, 0.8804], ["O", 0.1531, 0.2029, 0.9133], ["O", 0.2293, 0.8087, 0.6998], ["O", 0.6738, 0.3652, 0.6173], ["B", 0.3158, 0.6634, 0.642], ["O", 0.5253, 0.0234, 0.6185], ["B", 0.7259, 0.8926, 0.8586], ["Mg", 0.2787, 0.163, 0.748], ["Mg", 0.9226, 0.4335, 0.7411], ["O", 0.9719, 0.9741, 0.9693], ["O", 0.8386, 0.7057, 0.9646], ["O", 0.5724, 0.4031, 0.8559], ["Mg", 0.3142, 0.3183, 0.9421], ["O", 0.6965, 0.8297, 0.9653], ["Mg", 0.8335, 0.5245, 0.9457], ["B", 0.0742, 0.4965, 0.8234], ["O", 0.5204, 0.0316, 0.8079], ["B", 0.8004, 0.8257, 0.9031], ["O", 0.8935, 0.8829, 0.7012], ["O", 0.3475, 0.6955, 0.6148], ["B", 0.3089, 0.7489, 0.6898], ["O", 0.6007, 0.5829, 0.7117], ["O", 0.2633, 0.1669, 0.7944], ["O", 0.393, 0.6079, 0.7665], ["B", 0.3001, 0.588, 0.8464], ["O", 0.5428, 0.495, 0.7604], ["O", 0.2916, 0.3638, 0.751], ["Mg", 0.5619, 0.6396, 0.9344], ["O", 0.5007, 0.0035, 0.9656], ["O", 0.8188, 0.1336, 0.9641], ["O", 0.0469, 0.2154, 0.8677], ["B", 0.0618, 0.2219, 0.8966], ["B", 0.5148, 0.0961, 0.7864], ["O", 0.6038, 0.6854, 0.6603], ["O", 0.2952, 0.1326, 0.6171], ["B", 0.1231, 0.1808, 0.8482], ["B", 0.3501, 0.5207, 0.8932], ["O", 0.0768, 0.2068, 0.7741], ["Mg", 0.0016, 0.6687, 0.6413], ["O", 0.6723, 0.3499, 0.9644], ["O", 0.9856, 0.6941, 0.6822], ["O", 0.4103, 0.4553, 0.9075], ["Mg", 0.6614, 0.6131, 0.8639], ["O", 0.1666, 0.0175, 0.6577], ["O", 0.7311, 0.5075, 0.6599], ["O", 0.2778, 0.5338, 0.6539], ["O", 0.4638, 0.2017, 0.9085], ["O", 0.4692, 0.0772, 0.8669], ["B", 0.5976, 0.6816, 0.6321], ["B", 0.5777, 0.2953, 0.7163], ["Mg", 0.6338, 0.3867, 0.7771], ["Mg", 0.4065, 0.2936, 0.8805], ["O", 0.8258, 0.4028, 0.777], ["O", 0.6545, 0.7669, 0.8452], ["O", 0.1798, 0.9536, 0.7526], ["O", 0.4371, 0.2551, 0.7173], ["Mg", 0.3117, 0.0853, 0.8294], ["B", 0.8477, 0.8497, 0.9564], ["O", 0.2842, 0.7979, 0.7663], ["Mg", 0.3049, 0.1759, 0.6827], ["O", 0.3294, 0.7283, 0.843]]}, "structure_after_r2scan": {"lattice_angstrom": [[9.228, 5.328, 0.0], [-9.228, 5.328, 0.0], [0.0, 0.0, 47.013]], "sites_fractional": [["Si", 0.0018, 0.5007, 0.5849], ["Si", 0.1665, 0.8291, 0.583], ["Si", 0.0028, 0.0008, 0.5827], ["Si", 0.1704, 0.3336, 0.5844], ["Si", 0.3335, 0.6695, 0.5808], ["Si", 0.3272, 0.1613, 0.5825], ["Si", 0.5015, 0.5062, 0.5828], ["Si", 0.667, 0.828, 0.5825], ["Si", 0.5051, 0.0031, 0.5822], ["Si", 0.6682, 0.3379, 0.582], ["Si", 0.8309, 0.6588, 0.5822], ["Si", 0.8278, 0.1632, 0.5834], ["C", 0.1662, 0.6651, 0.5687], ["C", 0.335, 0.9982, 0.5699], ["C", 0.1663, 0.1678, 0.5689], ["C", 0.333, 0.5009, 0.5697], ["C", 0.5037, 0.8356, 0.5692], ["C", 0.4962, 0.3331, 0.571], ["C", 0.6688, 0.6651, 0.5684], ["C", 0.8334, 0.9985, 0.5707], ["C", 0.667, 0.1699, 0.569], ["C", 0.8356, 0.4983, 0.5685], ["C", 0.9985, 0.8305, 0.5703], ["C", 1.0, 0.3305, 0.5721], ["Si", 0.1659, 0.6661, 0.5293], ["Si", 0.3337, 0.9993, 0.5295], ["Si", 0.1665, 0.1673, 0.5293], ["Si", 0.3328, 0.4995, 0.5294], ["Si", 0.5008, 0.8341, 0.5292], ["Si", 0.4989, 0.3333, 0.5299], ["Si", 0.6672, 0.6663, 0.5289], ["Si", 0.8335, 0.9997, 0.5298], ["Si", 0.6668, 0.1676, 0.5292], ["Si", 0.8342, 0.4998, 0.5292], ["Si", 0.9993, 0.8322, 0.5297], ["Si", 1.0, 0.3328, 0.5305], ["C", 0.1667, 0.5, 0.5161], ["C", 0.3333, 0.8333, 0.5161], ["C", 0.1667, 1.0, 0.5161], ["C", 0.3333, 0.3333, 0.5161], ["C", 0.5, 0.6667, 0.5161], ["C", 0.5, 0.1667, 0.5161], ["C", 0.6667, 0.5, 0.5161], ["C", 0.8333, 0.8333, 0.5161], ["C", 0.6667, 1.0, 0.5161], ["C", 0.8333, 0.3333, 0.5161], ["C", 0.0, 0.6667, 0.5161], ["C", 0.0, 0.1667, 0.5161], ["Si", 0.1667, 0.5, 0.4758], ["Si", 0.3333, 0.8333, 0.4758], ["Si", 0.1667, 1.0, 0.4758], ["Si", 0.3333, 0.3333, 0.4758], ["Si", 0.5, 0.6667, 0.4758], ["Si", 0.5, 0.1667, 0.4758], ["Si", 0.6667, 0.5, 0.4758], ["Si", 0.8333, 0.8333, 0.4758], ["Si", 0.6667, 1.0, 0.4758], ["Si", 0.8333, 0.3333, 0.4758], ["Si", 0.0, 0.6667, 0.4758], ["Si", 0.0, 0.1667, 0.4758], ["C", 0.1667, 0.6667, 0.4624], ["C", 0.3333, 0.0, 0.4624], ["C", 0.1667, 0.1667, 0.4624], ["C", 0.3333, 0.5, 0.4624], ["C", 0.5, 0.8333, 0.4624], ["C", 0.5, 0.3333, 0.4624], ["C", 0.6667, 0.6667, 0.4624], ["C", 0.8333, 0.0, 0.4624], ["C", 0.6667, 0.1667, 0.4624], ["C", 0.8333, 0.5, 0.4624], ["C", 0.0, 0.8333, 0.4624], ["C", 0.0, 0.3333, 0.4624], ["Si", 0.1667, 0.6667, 0.4222], ["Si", 0.3333, 0.0, 0.4222], ["Si", 0.1667, 0.1667, 0.4222], ["Si", 0.3333, 0.5, 0.4222], ["Si", 0.5, 0.8333, 0.4222], ["Si", 0.5, 0.3333, 0.4222], ["Si", 0.6667, 0.6667, 0.4222], ["Si", 0.8333, 0.0, 0.4222], ["Si", 0.6667, 0.1667, 0.4222], ["Si", 0.8333, 0.5, 0.4222], ["Si", 0.0, 0.8333, 0.4222], ["Si", 0.0, 0.3333, 0.4222], ["C", 1.0, 0.5, 0.409], ["C", 0.1667, 0.8333, 0.409], ["C", 0.0, 0.0, 0.409], ["C", 0.1667, 0.3333, 0.409], ["C", 0.3333, 0.6667, 0.409], ["C", 0.3333, 0.1667, 0.409], ["C", 0.5, 0.5, 0.409], ["C", 0.6667, 0.8333, 0.409], ["C", 0.5, 1.0, 0.409], ["C", 0.6667, 0.3333, 0.409], ["C", 0.8333, 0.6667, 0.409], ["C", 0.8333, 0.1667, 0.409], ["Si", 1.0, 0.5, 0.3687], ["Si", 0.1667, 0.8333, 0.3687], ["Si", 0.0, 0.0, 0.3687], ["Si", 0.1667, 0.3333, 0.3687], ["Si", 0.3333, 0.6667, 0.3687], ["Si", 0.3333, 0.1667, 0.3687], ["Si", 0.5, 0.5, 0.3687], ["Si", 0.6667, 0.8333, 0.3687], ["Si", 0.5, 1.0, 0.3687], ["Si", 0.6667, 0.3333, 0.3687], ["Si", 0.8333, 0.6667, 0.3687], ["Si", 0.8333, 0.1667, 0.3687], ["C", 0.1667, 0.6667, 0.3553], ["C", 0.3333, 0.0, 0.3553], ["C", 0.1667, 0.1667, 0.3553], ["C", 0.3333, 0.5, 0.3553], ["C", 0.5, 0.8333, 0.3553], ["C", 0.5, 0.3333, 0.3553], ["C", 0.6667, 0.6667, 0.3553], ["C", 0.8333, 0.0, 0.3553], ["C", 0.6667, 0.1667, 0.3553], ["C", 0.8333, 0.5, 0.3553], ["C", 0.0, 0.8333, 0.3553], ["C", 0.0, 0.3333, 0.3553], ["H", 0.1667, 0.6667, 0.3325], ["H", 0.3333, 0.0, 0.3325], ["H", 0.1667, 0.1667, 0.3325], ["H", 0.3333, 0.5, 0.3325], ["H", 0.5, 0.8333, 0.3325], ["H", 0.5, 0.3333, 0.3325], ["H", 0.6667, 0.6667, 0.3325], ["H", 0.8333, 0.0, 0.3325], ["H", 0.6667, 0.1667, 0.3325], ["H", 0.8333, 0.5, 0.3325], ["H", 0.0, 0.8333, 0.3325], ["H", 0.0, 0.3333, 0.3325], ["Si", 0.999, 0.4999, 0.9988], ["Si", 0.1685, 0.8325, 0.0016], ["Si", 0.9982, 0.9982, 0.0034], ["Si", 0.1622, 0.3328, 0.9987], ["Si", 0.3286, 0.6683, 0.0014], ["Si", 0.3348, 0.1677, 0.999], ["Si", 0.4957, 0.4981, 0.9989], ["Si", 0.6695, 0.8321, 0.0013], ["Si", 0.5001, 0.0015, 0.0], ["Si", 0.6668, 0.3372, 0.9987], ["Si", 0.8338, 0.6732, 0.0007], ["Si", 0.8294, 0.1614, 0.9985], ["C", 0.1628, 0.6644, 0.0146], ["C", 0.3335, 0.0009, 0.0135], ["C", 0.1668, 0.1677, 0.0127], ["C", 0.33, 0.5002, 0.0124], ["C", 0.5014, 0.8335, 0.0127], ["C", 0.4998, 0.3347, 0.013], ["C", 0.664, 0.6641, 0.0135], ["C", 0.8315, 0.9991, 0.0149], ["C", 0.667, 0.1692, 0.0125], ["C", 0.8337, 0.5042, 0.012], ["C", 0.0019, 0.8331, 0.0143], ["C", 0.9961, 0.3316, 0.0121], ["Si", 0.1654, 0.6655, 0.054], ["Si", 0.3337, 0.0008, 0.0535], ["Si", 0.1671, 0.1673, 0.0533], ["Si", 0.3323, 0.4996, 0.0531], ["Si", 0.5007, 0.8335, 0.0535], ["Si", 0.5001, 0.3335, 0.0531], ["Si", 0.6658, 0.6655, 0.0537], ["Si", 0.8325, 0.0002, 0.0542], ["Si", 0.6669, 0.1675, 0.053], ["Si", 0.8333, 0.5008, 0.053], ["Si", 0.0005, 0.8327, 0.0542], ["Si", 0.9991, 0.3329, 0.0528], ["C", 0.1667, 0.5, 0.0668], ["C", 0.3333, 0.8333, 0.0668], ["C", 0.1667, 1.0, 0.0668], ["C", 0.3333, 0.3333, 0.0668], ["C", 0.5, 0.6667, 0.0668], ["C", 0.5, 0.1667, 0.0668], ["C", 0.6667, 0.5, 0.0668], ["C", 0.8333, 0.8333, 0.0668], ["C", 0.6667, 1.0, 0.0668], ["C", 0.8333, 0.3333, 0.0668], ["C", 0.0, 0.6667, 0.0668], ["C", 0.0, 0.1667, 0.0668], ["Si", 0.1667, 0.5, 0.1071], ["Si", 0.3333, 0.8333, 0.1071], ["Si", 0.1667, 1.0, 0.1071], ["Si", 0.3333, 0.3333, 0.1071], ["Si", 0.5, 0.6667, 0.1071], ["Si", 0.5, 0.1667, 0.1071], ["Si", 0.6667, 0.5, 0.1071], ["Si", 0.8333, 0.8333, 0.1071], ["Si", 0.6667, 1.0, 0.1071], ["Si", 0.8333, 0.3333, 0.1071], ["Si", 0.0, 0.6667, 0.1071], ["Si", 0.0, 0.1667, 0.1071], ["C", 0.1667, 0.6667, 0.1205], ["C", 0.3333, 0.0, 0.1205], ["C", 0.1667, 0.1667, 0.1205], ["C", 0.3333, 0.5, 0.1205], ["C", 0.5, 0.8333, 0.1205], ["C", 0.5, 0.3333, 0.1205], ["C", 0.6667, 0.6667, 0.1205], ["C", 0.8333, 0.0, 0.1205], ["C", 0.6667, 0.1667, 0.1205], ["C", 0.8333, 0.5, 0.1205], ["C", 0.0, 0.8333, 0.1205], ["C", 0.0, 0.3333, 0.1205], ["Si", 0.1667, 0.6667, 0.1607], ["Si", 0.3333, 0.0, 0.1607], ["Si", 0.1667, 0.1667, 0.1607], ["Si", 0.3333, 0.5, 0.1607], ["Si", 0.5, 0.8333, 0.1607], ["Si", 0.5, 0.3333, 0.1607], ["Si", 0.6667, 0.6667, 0.1607], ["Si", 0.8333, 0.0, 0.1607], ["Si", 0.6667, 0.1667, 0.1607], ["Si", 0.8333, 0.5, 0.1607], ["Si", 0.0, 0.8333, 0.1607], ["Si", 0.0, 0.3333, 0.1607], ["C", 1.0, 0.5, 0.1739], ["C", 0.1667, 0.8333, 0.1739], ["C", 0.0, 0.0, 0.1739], ["C", 0.1667, 0.3333, 0.1739], ["C", 0.3333, 0.6667, 0.1739], ["C", 0.3333, 0.1667, 0.1739], ["C", 0.5, 0.5, 0.1739], ["C", 0.6667, 0.8333, 0.1739], ["C", 0.5, 1.0, 0.1739], ["C", 0.6667, 0.3333, 0.1739], ["C", 0.8333, 0.6667, 0.1739], ["C", 0.8333, 0.1667, 0.1739], ["Si", 1.0, 0.5, 0.2142], ["Si", 0.1667, 0.8333, 0.2142], ["Si", 0.0, 0.0, 0.2142], ["Si", 0.1667, 0.3333, 0.2142], ["Si", 0.3333, 0.6667, 0.2142], ["Si", 0.3333, 0.1667, 0.2142], ["Si", 0.5, 0.5, 0.2142], ["Si", 0.6667, 0.8333, 0.2142], ["Si", 0.5, 1.0, 0.2142], ["Si", 0.6667, 0.3333, 0.2142], ["Si", 0.8333, 0.6667, 0.2142], ["Si", 0.8333, 0.1667, 0.2142], ["C", 0.1667, 0.6667, 0.2276], ["C", 0.3333, 0.0, 0.2276], ["C", 0.1667, 0.1667, 0.2276], ["C", 0.3333, 0.5, 0.2276], ["C", 0.5, 0.8333, 0.2276], ["C", 0.5, 0.3333, 0.2276], ["C", 0.6667, 0.6667, 0.2276], ["C", 0.8333, 0.0, 0.2276], ["C", 0.6667, 0.1667, 0.2276], ["C", 0.8333, 0.5, 0.2276], ["C", 0.0, 0.8333, 0.2276], ["C", 0.0, 0.3333, 0.2276], ["H", 0.1667, 0.6667, 0.2504], ["H", 0.3333, 0.0, 0.2504], ["H", 0.1667, 0.1667, 0.2504], ["H", 0.3333, 0.5, 0.2504], ["H", 0.5, 0.8333, 0.2504], ["H", 0.5, 0.3333, 0.2504], ["H", 0.6667, 0.6667, 0.2504], ["H", 0.8333, 0.0, 0.2504], ["H", 0.6667, 0.1667, 0.2504], ["H", 0.8333, 0.5, 0.2504], ["H", 0.0, 0.8333, 0.2504], ["H", 0.0, 0.3333, 0.2504], ["O", 0.4442, 0.1067, 0.6703], ["B", 0.8463, 0.4094, 0.8032], ["B", 0.9931, 0.971, 0.7037], ["O", 0.1141, 0.0824, 0.7103], ["O", 0.7849, 0.3545, 0.8691], ["O", 0.3329, 0.6558, 0.7046], ["O", 0.6726, 0.1256, 0.6606], ["O", 0.8643, 0.8953, 0.9275], ["O", 0.7095, 0.6714, 0.9055], ["O", 0.2621, 0.1909, 0.8487], ["O", 0.0169, 0.6068, 0.7254], ["O", 0.3468, 0.177, 0.9646], ["O", 0.1244, 0.6705, 0.8221], ["Mg", 0.3259, 0.9587, 0.643], ["Mg", 0.7938, 0.1847, 0.8834], ["O", 0.7521, 0.02, 0.8609], ["Mg", 0.5575, 0.942, 0.8437], ["O", 0.9723, 0.2535, 0.9097], ["O", 0.3112, 0.6868, 0.9667], ["B", 0.5731, 0.4755, 0.734], ["Mg", 0.5135, 0.1702, 0.9448], ["O", 0.026, 0.0114, 0.6173], ["O", 0.9677, 0.4195, 0.8149], ["B", 0.722, 0.4279, 0.8499], ["O", 0.8371, 0.5764, 0.8636], ["B", 0.3661, 0.4626, 0.7584], ["Mg", 0.4265, 0.5498, 0.6854], ["O", 0.5155, 0.5407, 0.6173], ["O", 0.1541, 0.3234, 0.9637], ["O", 0.3191, 0.764, 0.6601], ["O", 0.7886, 0.1406, 0.6177], ["B", 0.5335, 0.1165, 0.8939], ["O", 0.6377, 0.22, 0.7036], ["B", 0.1102, 0.3145, 0.7522], ["O", 0.393, 0.5645, 0.8649], ["O", 0.3043, 0.9224, 0.8231], ["B", 0.58, 0.1484, 0.6773], ["B", 0.2573, 0.3916, 0.6448], ["O", 0.0082, 0.5169, 0.6186], ["O", 0.8156, 0.6264, 0.6176], ["B", 0.7256, 0.483, 0.6326], ["O", 0.1928, 0.3333, 0.6192], ["O", 0.0587, 0.1652, 0.8213], ["O", 0.634, 0.1101, 0.9131], ["B", 0.2602, 0.7865, 0.8278], ["O", 0.4874, 0.1664, 0.7899], ["Mg", 0.2196, 0.6062, 0.7414], ["O", 0.1659, 0.8264, 0.6175], ["B", 0.2101, 0.8498, 0.7602], ["O", 0.4842, 0.4958, 0.9642], ["Mg", 0.9938, 0.1392, 0.944], ["O", 0.1959, 0.4992, 0.8347], ["B", 0.0567, 0.6923, 0.7021], ["O", 0.2694, 0.5678, 0.9071], ["O", 0.9951, 0.5054, 0.964], ["Mg", 0.055, 0.4498, 0.9285], ["O", 0.1802, 0.8229, 0.9666], ["B", 0.1114, 0.1812, 0.7941], ["O", 0.6582, 0.8039, 0.6171], ["B", 0.6628, 0.0974, 0.6322], ["O", 0.65, 0.3957, 0.7348], ["O", 0.2754, 0.7769, 0.9249], ["B", 0.8599, 0.4904, 0.8826], ["O", 0.3069, 0.3406, 0.6655], ["Mg", 0.7568, 0.6624, 0.6827], ["B", 0.1546, 0.0482, 0.6309], ["O", 0.5001, 0.7731, 0.9199], ["O", 0.7393, 0.4153, 0.8194], ["O", 0.9211, 0.5131, 0.9086], ["B", 0.3567, 0.714, 0.9172], ["Mg", 0.638, 0.9758, 0.9416], ["O", 0.0577, 0.3903, 0.7398], ["B", 0.2571, 0.7687, 0.9538], ["O", 0.8611, 0.8864, 0.8781], ["O", 0.1548, 0.1915, 0.914], ["O", 0.2106, 0.7926, 0.7003], ["O", 0.6727, 0.3569, 0.6167], ["B", 0.3075, 0.656, 0.6419], ["O", 0.5251, 0.0218, 0.6183], ["B", 0.7594, 0.8973, 0.86], ["Mg", 0.2412, 0.1397, 0.7454], ["Mg", 0.8859, 0.414, 0.737], ["O", 0.9726, 0.9735, 0.9688], ["O", 0.8385, 0.7048, 0.9644], ["O", 0.5857, 0.4109, 0.8558], ["Mg", 0.3161, 0.3169, 0.942], ["O", 0.6967, 0.8293, 0.9654], ["Mg", 0.8368, 0.5253, 0.9455], ["B", 0.095, 0.5306, 0.8234], ["O", 0.6025, 0.0189, 0.8042], ["B", 0.8131, 0.8137, 0.9031], ["O", 0.8706, 0.8642, 0.6995], ["O", 0.3455, 0.6927, 0.615], ["B", 0.2914, 0.7358, 0.6898], ["O", 0.5765, 0.5523, 0.7121], ["O", 0.2274, 0.1682, 0.7877], ["O", 0.3489, 0.5674, 0.767], ["B", 0.3188, 0.6061, 0.8465], ["O", 0.5, 0.4553, 0.76], ["O", 0.2525, 0.3392, 0.7446], ["Mg", 0.5674, 0.6414, 0.9352], ["O", 0.5006, 0.0007, 0.9655], ["O", 0.823, 0.1343, 0.9641], ["O", 0.0814, 0.2391, 0.8679], ["B", 0.0763, 0.2258, 0.8967], ["B", 0.5412, 0.0861, 0.7969], ["O", 0.5928, 0.6741, 0.6605], ["O", 0.2928, 0.1274, 0.6169], ["B", 0.1383, 0.1967, 0.846], ["B", 0.3558, 0.52, 0.8924], ["O", 0.04, 0.2143, 0.7732], ["Mg", 0.0033, 0.6703, 0.6399], ["O", 0.6728, 0.3493, 0.9637], ["O", 0.9718, 0.6865, 0.6804], ["O", 0.409, 0.446, 0.9059], ["Mg", 0.669, 0.6208, 0.8639], ["O", 0.1629, 0.0077, 0.6572], ["O", 0.7132, 0.489, 0.6599], ["O", 0.272, 0.5262, 0.6535], ["O", 0.4617, 0.1829, 0.9057], ["O", 0.5223, 0.0741, 0.8669], ["B", 0.5913, 0.6741, 0.6321], ["B", 0.5584, 0.267, 0.7184], ["Mg", 0.6187, 0.3742, 0.7809], ["Mg", 0.413, 0.2834, 0.8778], ["O", 0.8106, 0.3875, 0.7756], ["O", 0.662, 0.7803, 0.8456], ["O", 0.169, 0.9388, 0.7551], ["O", 0.4159, 0.2157, 0.7198], ["Mg", 0.3032, 0.0961, 0.8166], ["B", 0.8481, 0.8487, 0.9564], ["O", 0.2566, 0.7662, 0.7664], ["Mg", 0.297, 0.1644, 0.6822], ["O", 0.3606, 0.7494, 0.8418]]}, "definitions": "The barrier for holes is the channel's valence edge less the insulator's, and that for electrons is the insulator's conduction edge less the channel's. By our own rule, the glass's valence edge passes over one filled level for every 20 anions, which in oxides usually puts it 0.2 to 0.7 eV under the highest, and with nitrogen can put it further. Its conduction edge passes over up to as many empty levels that are spread over fewer than ten atoms.", "run_times": ["r²SCAN and HSE06 on the channel's crystal (8 atoms): 8 s on 16 vCPUs (Intel Xeon).", "melt, quench and vibrations of the glass with PET-MAD, 6 runs (131 atoms): 1,390 to 1,945 s each on 4 vCPUs (Intel Xeon).", "r²SCAN relaxation of the glass in the DFT code, 6 runs (131 atoms): 235 to 825 s each on 16 vCPUs (AMD EPYC).", "levels of the glass in the DFT code, once with HSE06 and twice with dielectric-dependent PBE0, 6 runs (131 atoms): 247 to 643 s each on 16 vCPUs (AMD EPYC, Intel Xeon).", "melt and quench of the insulator on the channel with PET-MAD, 10 runs (302 atoms): 1,370 to 2,985 s each on 16 vCPUs (AMD EPYC, Intel Xeon).", "r²SCAN relaxation of the stack in the DFT code, 10 runs (398 atoms): 210 to 527 s each on 16 vCPUs (AMD EPYC, Intel Xeon)."]}